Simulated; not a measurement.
{"material": "amorphous As₂₉Se₄₄Te₂₇", "family": "selector and phase-change alloys", "design": {"base": "Se", "second": "As", "second_percent": 29, "third": "Te", "third_percent": 27, "fourth": null, "fourth_percent": 0}, "nominal_atomic_percent": {"As": 29.0, "Se": 44.0, "Te": 27.0}, "method": "One cell of this glass, which learned potentials quenched from the melt and DFT then relaxed. One cell's values scatter about the glass's. The melts were cooled under a load, which was chosen to bring six trial glasses near their measured densities. So fast a quench leaves more disorder than a real glass has, and the composition may really crystallise or unmix. VASP then calculated the cells in r²SCAN+rVV10 at one k-point, without spin. A cell counts as relaxed if no force is over 0.15 eV/Å. A learned potential proposes how the ions follow a strain or a field, and directions in which it slides are pinned. That can leave one cell's modulus a fifth too high. The moduli are Voigt's averages, an upper bound. Neighbours are counted within 0.4 Å of the sum of their covalent radii but not across four-membered rings, and their means are over the atoms. The mean bond length averages each kind of bond's median. The formation energy is from the elements' crystals and molecules, whose runs had their own cutoff and k-meshes, with no correction. The electrons' responses are plain r²SCAN's. The spectrum is of independent electrons on a finer mesh, with the empty bands raised by HSE06's shift. Tauc's line is fitted where α is 100,000 to 400,000 per cm. The index is at 1550 nm, from that spectrum alone. The index leaves out the defects' absorption, below the Tauc gap or under 0.25 eV in r²SCAN. A nearly gapless cell's index can be a fifth from the others'.", "check_against_measurements": {"summary": "Against measurements on chalcogenide films and glasses, this method's mean error, and its root-mean-square error in a change, were: density 3% low and 4% (32 cases, and 1 with no value); Young's modulus 14% low and 20% (32 cases); index 7% high and 11% (18 cases); dielectric constant κ 4% high and 24% (8 cases, and 2 with no value); Tauc gap 22% low and 29% (27 cases). Over amorphous materials of all sorts, they were 1% high and 2% for 50 bond lengths, and 1% high and 13% for 53 coordination numbers. Between like materials the Tauc gap did no better than predicting no change. There were too few cases to judge dielectric constant κ. No formation energy or thermal conductivity was compared.", "properties": {"density": {"bar": "met", "least_change_taken_as_resolved": "10%"}, "Young's modulus": {"bar": "missed, with an error in a change of 20%, against a bar of 13% and 44% for predicting no change", "least_change_taken_as_resolved": "22%"}, "refractive index": {"bar": "missed, with an error in a change of 11%, against a bar of 3.5% and 22% for predicting no change", "least_change_taken_as_resolved": "13%"}, "mean bond length": {"bar": "missed, with an error in a change of 2.7% among films, against a bar of 2% and 22% for predicting no change", "least_change_taken_as_resolved": "4%"}, "mean coordination number": {"bar": "missed, with an error in a change of 13% (15% among films), against a bar of 10% and 69% for predicting no change", "least_change_taken_as_resolved": "17%"}}, "failed": {"Tauc gap, between like materials": "an error in a change of 29%, against a bar of 9% and 24% for predicting no change"}}, "atoms_in_the_cell": {"As": 28, "Se": 43, "Te": 26}, "density_g_per_cm3": 4.742, "youngs_modulus_gpa": 15.855, "mean_coordination": 2.289, "mean_bond_length_angstrom": 2.514, "formation_energy_ev_per_atom": 0.016, "bulk_modulus_gpa": 13.347, "shear_modulus_gpa": 6.089, "failures": [], "structure_from_the_learned_potential": {"cubic_cell_side_angstrom": 14.401, "positions_angstrom": {"As": [[2.006, 8.277, 12.759], [12.622, 9.175, 5.801], [4.68, 13.45, 6.716], [6.415, 1.448, 4.745], [6.007, 0.45, 11.13], [10.871, 10.823, 3.205], [11.297, 2.863, 11.592], [4.1, 5.713, 12.106], [13.899, 5.521, 12.518], [13.291, 3.05, 4.492], [1.748, 2.896, 12.925], [13.057, 11.404, 0.069], [1.555, 1.99, 2.1], [2.41, 3.908, 4.675], [9.936, 6.016, 8.131], [5.903, 4.531, 3.89], [11.252, 1.009, 0.493], [0.799, 10.075, 3.12], [8.652, 12.973, 1.288], [6.857, 9.831, 4.879], [10.159, 7.443, 13.173], [9.202, 0.927, 9.798], [5.559, 11.115, 11.92], [3.909, 0.598, 14.049], [0.505, 4.337, 7.541], [4.377, 8.568, 2.836], [5.572, 11.261, 0.947], [12.816, 13.85, 11.922]], "Se": [[7.953, 5.532, 6.845], [2.349, 0.662, 12.206], [13.422, 6.254, 7.368], [10.267, 2.46, 8.309], [11.906, 5.151, 11.139], [3.665, 3.035, 0.025], [11.648, 11.356, 5.403], [4.466, 0.015, 4.574], [2.057, 8.033, 3.251], [2.49, 5.34, 6.645], [3.931, 11.77, 13.621], [7.178, 2.123, 12.4], [14.096, 7.876, 12.018], [14.036, 1.018, 3.317], [14.278, 13.382, 13.762], [11.069, 8.566, 11.22], [0.729, 10.281, 0.717], [6.303, 13.465, 1.558], [3.702, 5.262, 3.157], [13.449, 1.741, 11.326], [2.383, 6.142, 13.836], [2.517, 14.242, 1.503], [6.972, 0.703, 8.902], [6.986, 10.734, 7.114], [9.041, 0.933, 1.45], [13.339, 8.598, 3.568], [6.017, 2.48, 2.597], [10.663, 14.075, 12.965], [11.438, 5.308, 6.357], [1.025, 4.432, 9.887], [8.858, 8.481, 4.753], [10.882, 3.219, 13.936], [12.377, 12.454, 2.124], [4.143, 10.986, 2.844], [0.368, 4.756, 3.649], [5.37, 3.296, 5.927], [9.001, 12.321, 3.598], [0.085, 2.533, 0.27], [3.38, 7.647, 10.841], [4.542, 12.094, 10.001], [0.251, 9.933, 6.821], [3.005, 11.774, 6.374], [5.09, 8.234, 5.13]], "Te": [[1.292, 13.023, 4.965], [6.013, 6.255, 8.344], [3.646, 3.967, 10.135], [2.351, 10.619, 10.008], [7.287, 6.497, 12.022], [8.645, 6.053, 1.603], [9.956, 8.642, 7.711], [10.763, 1.2, 6.141], [8.154, 8.728, 2.175], [11.748, 8.304, 0.677], [8.705, 9.021, 10.169], [13.01, 10.968, 10.397], [12.462, 13.813, 7.785], [1.086, 0.993, 6.491], [10.232, 12.977, 9.146], [6.851, 3.988, 10.579], [3.123, 0.62, 8.278], [7.495, 12.879, 12.087], [14.324, 8.809, 9.128], [6.51, 5.348, 0.11], [5.769, 9.158, 8.73], [9.352, 3.539, 4.817], [11.299, 3.82, 2.897], [13.176, 5.982, 0.661], [8.129, 9.117, 13.46], [0.547, 12.78, 9.467]]}}, "structure_relaxed_by_dft": {"cubic_cell_side_angstrom": 14.558, "positions_angstrom": {"As": [[1.549, 7.789, 13.15], [12.364, 9.24, 5.472], [4.591, 13.523, 6.927], [6.52, 1.471, 5.202], [5.966, 0.85, 11.412], [10.866, 11.42, 3.057], [11.201, 2.636, 11.827], [4.168, 5.653, 12.577], [13.962, 5.015, 12.578], [13.744, 3.206, 4.598], [1.869, 2.63, 13.094], [13.002, 11.718, 0.138], [1.716, 1.974, 2.096], [2.628, 4.007, 4.692], [10.504, 6.308, 7.459], [6.205, 4.69, 4.164], [11.171, 1.015, 0.55], [0.427, 10.186, 2.984], [8.448, 13.309, 1.437], [6.272, 10.29, 5.273], [9.952, 7.353, 13.28], [9.114, 0.556, 9.702], [5.512, 11.36, 12.298], [3.922, 0.271, 14.311], [0.876, 4.079, 7.653], [4.112, 8.767, 2.945], [5.473, 11.499, 1.187], [12.849, 13.94, 11.941]], "Se": [[9.412, 6.178, 5.284], [2.404, 0.356, 12.416], [13.943, 5.858, 8.331], [10.253, 2.382, 8.511], [11.902, 4.897, 11.274], [3.769, 2.774, 0.04], [11.694, 11.57, 5.292], [4.354, 0.418, 5.045], [1.777, 8.177, 3.084], [2.679, 5.338, 6.736], [3.835, 11.902, 13.985], [7.563, 2.34, 12.451], [0.171, 6.917, 11.337], [14.348, 1.119, 3.45], [14.395, 13.393, 13.701], [10.397, 7.555, 10.808], [0.516, 10.497, 0.601], [6.122, 13.699, 1.952], [4.0, 5.453, 3.367], [13.424, 1.71, 11.465], [2.182, 5.687, 14.083], [2.468, 14.261, 1.628], [6.784, 0.884, 9.1], [6.434, 10.826, 7.599], [8.812, 1.104, 1.052], [12.999, 8.814, 3.122], [6.101, 2.528, 3.063], [10.755, 14.223, 13.117], [12.67, 6.13, 6.348], [1.462, 3.578, 9.955], [8.433, 9.225, 4.864], [11.084, 3.256, 14.155], [12.623, 12.869, 2.207], [3.896, 11.189, 2.956], [0.64, 4.832, 3.566], [6.034, 3.594, 6.329], [9.212, 13.082, 3.698], [0.179, 2.375, 0.292], [3.697, 7.919, 11.951], [4.427, 12.166, 10.335], [14.489, 9.751, 6.547], [2.934, 11.854, 6.402], [4.762, 8.449, 5.292]], "Te": [[1.293, 13.244, 5.05], [7.047, 6.621, 8.24], [3.953, 4.065, 10.354], [2.389, 10.543, 10.069], [7.175, 6.509, 12.16], [8.565, 6.28, 1.74], [10.429, 8.972, 7.749], [11.449, 1.273, 6.545], [8.162, 8.971, 2.336], [12.203, 8.454, 14.17], [9.339, 9.781, 10.375], [12.983, 11.151, 10.273], [12.24, 13.619, 8.069], [1.042, 0.913, 6.768], [9.541, 13.021, 8.194], [7.403, 4.167, 10.569], [2.942, 0.271, 8.642], [7.309, 13.287, 12.365], [14.079, 8.955, 8.93], [6.392, 5.668, 0.128], [6.33, 8.895, 9.381], [9.716, 3.669, 4.847], [11.725, 3.839, 3.009], [13.476, 6.196, 0.373], [8.816, 9.688, 13.365], [0.685, 12.754, 9.573]]}}, "run_times": ["melt and quench on a learned NEP in LAMMPS, and an anneal on PET-MAD-S 1.6, 6 runs (97 to 103 atoms): 964 to 1,048 s each on 4 vCPUs (AMD EPYC).", "r²SCAN+rVV10 relaxation in VASP, 6 runs (97 to 103 atoms): 1,009 to 3,220 s each on 16 vCPUs (AMD EPYC).", "r²SCAN response to a field in VASP, 2 runs (97 to 103 atoms): 2,682 to 3,964 s each on 16 vCPUs (AMD EPYC).", "r²SCAN+rVV10 force constants in VASP, 2 runs (97 to 103 atoms): 658 to 696 s each on 16 vCPUs (AMD EPYC).", "r²SCAN+rVV10 elastic constants in VASP, 6 runs (97 to 103 atoms): 920 to 1,542 s each on 16 vCPUs (AMD EPYC, Intel Xeon).", "HSE06 levels in VASP, 4 runs (97 to 103 atoms): 161 to 224 s each on 16 vCPUs (AMD EPYC, Intel Xeon).", "r²SCAN optical spectrum in VASP, 4 runs (97 to 103 atoms): 492 to 1,169 s each on 16 vCPUs (AMD EPYC).", "r²SCAN response to a field in VASP, with no result, 2 runs: 104 to 169 s each on 16 vCPUs (AMD EPYC)."]}